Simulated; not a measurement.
{"formula": "ErSb", "space_group": "Fm-3m", "property": "Seebeck coefficient against doping and temperature", "of": {"carriers": "holes"}, "method": {"name": "Boltzmann equation at a constant relaxation time, on r²SCAN's bands with spin–orbit coupling and without rVV10", "program": "VASP 6.6.1 and BoltzTraP2 26.3.1", "known_error": "In our tests on six undoped semimetals at 300 K, it had the wrong sign in four, and missed the measured coefficients by 9 to 177 μV/K. In later tests with our DFT code on ScAs and WSi₂, whose bands overlap by over 1 eV, it had the right signs, and missed their small coefficients by up to 7 μV/K. Our only test on a doped crystal whose bands overlap by over 0.1 eV in r²SCAN was Cu₃SbSe₄, which is really a semiconductor, and there it missed measured coefficients by up to 340 μV/K."}, "notes": ["The bands are VASP's, with its own PAW files, since our DFT code can't give spin–orbit coupling with the PAW files that we made to hold 4f in the core. So their gap without the coupling can differ from the ground state's.", "Each mass is that of one parabolic band with as many holes and the same conductivity or Seebeck coefficient. Those are of the holes alone, and count the undoped crystal's own among them.", "While one sign of carrier conducts, the coefficient depends on how the relaxation time changes with energy, and not on its length. The second set of values has scattering in proportion to the density of states, which in doped crystals missed measurements by more, nearly always falling short, and sometimes had the wrong sign. Among undoped semimetals it had the measured sign in CoSi, NbP, NbAs, TaAs and ScAs, but on r²SCAN's bands not in Fe₂VAl.", "Doping only moves the Fermi level in the static crystal's bands, which is crude at 10²¹ per cm³. Phonon drag and polarons are left out, and whether the crystal can be so doped or so heated isn't calculated.", "The remaining notes are on the crystal's structure and ground state.", "Er is calculated as trivalent, with its 4f electrons held in the core, so their moment and levels are left out. Its PAW file is pslibrary's, regenerated with an added f projector that was set by agreement with VASP.", "The ground state's values with spin–orbit coupling are our DFT code's without it, plus the changes that VASP finds in r²SCAN, since our DFT code can't add it with our PAW files that hold 4f electrons in the core."], "caution": "Some of these results are doubtful; see the notes after them.", "values": {"net_doping_per_cm3": [1e+18, 1e+19, 1e+20, 1e+21], "seebeck_coefficient_microvolt_per_K": {"300 K": [-7, -7, -6, 2], "600 K": [-13, -13, -12, 5], "900 K": [-18, -18, -16, 8]}, "seebeck_coefficient_with_scattering_by_density_of_states_microvolt_per_K": {"300 K": [-4, -4, -3, -1], "600 K": [-6, -6, -6, -2], "900 K": [-8, -8, -8, -4]}, "conductivity_over_relaxation_time_1e18_per_ohm_m_s": {"300 K": [120, 120, 110, 100], "600 K": [120, 120, 110, 110], "900 K": [120, 120, 120, 110]}, "undoped_seebeck_coefficient_microvolt_per_K": {"300 K": -7, "600 K": -13, "900 K": -18}, "undoped_seebeck_coefficient_with_scattering_by_density_of_states_microvolt_per_K": {"300 K": -4, "600 K": -6, "900 K": -8}, "undoped_conductivity_over_relaxation_time_1e18_per_ohm_m_s": {"300 K": 120, "600 K": 120, "900 K": 120}, "undoped_carriers_of_each_sign_per_cm3": {"300 K": 5e+20, "600 K": 5.2e+20, "900 K": 5.4e+20}, "fermi_level_below_the_valence_band_top_eV": {"300 K": [0.91, 0.91, 0.93, 1.17], "600 K": [0.91, 0.91, 0.93, 1.17], "900 K": [0.91, 0.91, 0.93, 1.17]}, "conductivity_mass_in_electron_masses": {"300 K": [0.27, 0.27, 0.28, 0.35], "600 K": [0.28, 0.28, 0.29, 0.35], "900 K": [0.29, 0.29, 0.29, 0.36]}, "seebeck_mass_in_electron_masses": {"300 K": [0.32, 0.32, 0.34, 0.49], "600 K": [0.33, 0.33, 0.34, 0.49], "900 K": [0.34, 0.34, 0.36, 0.5]}, "highest_power_factor_over_relaxation_time_1e10_W_per_m_K2_s": {"300 K": 0.037, "600 K": 0.23, "900 K": 0.66}, "doping_at_that_power_factor_per_cm3": {"300 K": 1e+21, "600 K": 1e+21, "900 K": 1e+21}, "seebeck_coefficient_at_that_power_factor_microvolt_per_K": {"300 K": 2, "600 K": 5, "900 K": 8}, "overlap_of_these_bands_eV": 1.33}, "structure": {"cell": {"a": 6.107}, "sites": [["Er", "4a", 0, 0, 0], ["Sb", "4b", 0.5, 0.5, 0.5]], "relaxed_in": "r²SCAN+rVV10", "starting_structure": "a measured one from the Crystallography Open Database"}, "ground_state": {"method": "r²SCAN+rVV10", "program": "our DFT code", "energy_above_hull_meV_per_atom": 0, "magnetic_order_without_4f_moments": "none"}, "notes_on_the_results": {"notes": ["The undoped crystal's own electrons and holes change the coefficient by 10 μV/K or more up to 10²¹ per cm³ at 300 K, up to 10²¹ at 600 K and up to 10²¹ at 900 K, and the second set's often at heavier doping and lower temperature too. Those values, of which some even have their sign reversed, hang on the overlap, and on giving electrons and holes the same relaxation time. r²SCAN can close a real gap. In our DFT code and without spin–orbit coupling, HSE06 gives these bands no gap.", "The bands have an overlap of 1.33 eV, against an overlap of 1.04 eV without spin–orbit coupling. A narrow gap or an overlap can change much with the method, and these results with it. The 4f electrons of Er are held in the core. That leaves out their moments, which would scatter the carriers, and their levels, which may lie in the gap and trap them.", "Within 0.3 eV of their top, the valence bands have maxima at Γ (one valley, shared by 2 bands).", "BoltzTraP2 interpolated the bands from 602 k-points that symmetry leaves distinct, and misses further points in and around the overlap by about 1 meV.", "If the real crystal has a gap, even HSE06 may leave it too narrow or closed, since the structure was relaxed without one, which can move the bonds that set it.", "The undoped values hang on the overlap, and the coefficient above all on the assumption that electrons and holes have the same relaxation time.", "The highest power factor is sought among the dopings of 10¹⁷ to 10²¹ per cm³ that give the coefficient the carriers' own sign, and leave the Fermi level within 0.5 eV of the overlap. At 300, 600 and 900 K it is still rising at one of those limits. At 300, 600 and 900 K its coefficient is under 100 μV/K in size, so the carriers' own conduction of heat would leave a poor thermoelectric."]}, "run_times": {"this_property": ["VASP, r²SCAN single point, 2 runs (2 atoms): 12 s (5×5×5 k-mesh, light settings) and 47 s (2,000 k-points) on 4 vCPUs (AMD EPYC).", "VASP, r²SCAN single point with band energies (2 atoms, 9×9×9 k-mesh, bands at 72 k-points): 82 s on 4 vCPUs (AMD EPYC).", "VASP, r²SCAN+SOC single point with band energies, 4 runs (2 atoms, 1,024 k-points): from 4.8 min (bands at 35 k-points) to 22 min (bands at 246 k-points) on 4 vCPUs (AMD EPYC), summing to 54 min.", "BoltzTraP2, band interpolation and Boltzmann transport (2 atoms, 8 bands, 602 irreducible k-points): 43 s on 4 vCPUs (AMD EPYC).", "BoltzTraP2, band interpolation and search for valleys (2 atoms, 8 bands, 602 irreducible k-points): 39 s on 4 vCPUs (AMD EPYC).", "Together these used 3.8 vCPU-hours."]}}